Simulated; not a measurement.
{"formula": "BaAg2SnSe3S", "space_group": "P1", "property": "refractive index and optical absorption", "method": {"name": "r²SCAN+rVV10 by independent particles, moved to HSE06's gap, without excitons, local fields, phonons or spin–orbit coupling", "program": "dft", "known_error": "In our tests on 54 crystals with direct gaps over 1.2 eV, it missed the refractive index measured below the gap by 3% on average, while Abbe numbers were about a quarter too high, and absorption near the edge was often only half the measured."}, "notes": ["The onsets share the error of HSE06's gap. In our tests on 80 compounds of Cu or Ag, HSE06 missed the measured gap by 0.35 eV on average, and was usually too narrow.", "Coordinates of k are in the reciprocal axes of the conventional cell.", "The remaining notes are on the crystal's structure and ground state.", "r²SCAN+rVV10 puts Cu's and Ag's filled d levels too high, so such a compound's gap is typically 0.6 to 1.1 eV too narrow, and can close."], "caution": "Some of these results are doubtful; see the notes after them.", "structure": {"cell": {"a": 6.548, "b": 6.554, "c": 6.588, "alpha": 114.93, "beta": 111.56, "gamma": 101.66}, "sites": [["Ag", "1a", 0, 0, 0], ["Ag", "1a", 0.3433, 0.345, 0.9649], ["Ba", "1a", 0.679, 0.1716, 0.4743], ["Sn", "1a", 0.172, 0.6846, 0.4747], ["Se", "1a", 0.2008, 0.7072, 0.8784], ["Se", "1a", 0.5437, 0.6413, 0.4636], ["Se", "1a", 0.8009, 0.3023, 0.0711], ["S", "1a", 0.156, 0.0539, 0.4882]], "relaxed_in": "r²SCAN+rVV10", "starting_structure": "a calculated one from the Open Quantum Materials Database"}, "values": {"refractive_index_at_long_wavelengths": 2.61, "electronic_permittivity": 6.8, "refractive_index_at_589_nm": 2.91, "refractive_index_at_589_nm_by_polarisation": {"at 50° from b": 2.71, "at 43° from a": 2.99, "at 44° from c": 3.02}, "birefringence_at_long_wavelengths": 0.197, "birefringence_at_589_nm": 0.307, "abbe_number": null, "onset_of_direct_absorption_at_1_per_μm_eV": 2.21, "onset_above_band_gap_eV": 1.22, "onset_of_direct_absorption_at_10_per_μm_eV": 2.77, "direct_absorption_at_589_nm_per_μm": 0.71, "efficiency_of_an_ideal_solar_cell_0.5_μm_thick_by_direct_absorption_percent": 9.4}, "ground_state": {"method": "r²SCAN+rVV10", "program": "dft", "energy_above_hull_meV_per_atom": 4, "magnetic_order": "none"}, "notes_on_the_results": {"notes": ["Every transition is moved up by 0.56 eV, which makes the least direct gap 1.32 eV, as in HSE06. The band gap in HSE06 is 0.98 eV, and without phonons nothing is absorbed between the two.", "The transition across r²SCAN+rVV10's least direct gap, at the zone-boundary point k = (0.5, 0.5, −0.5), is weak: its Kane energy 2|p|²/m is 0.06 eV, as a mean over polarisations. The first transition at that point whose mean Kane energy is 1 eV or more lies 1.50 eV higher.", "Direct absorption that is under 1 per μm, but can still matter in a thick piece, begins at the least direct gap of 1.32 eV.", "Some polarisation reaches 1 per μm at 2.00 eV, and at 2.41 eV all of them do, a spread of 0.41 eV. The first polarisation lies at 57° from b and the last at 46° from a, 90° apart.", "Up to 8 eV, the mean ε₂, smoothed, has peaks of 7.6 at 3.7 eV and 8.4 at 6.1 eV.", "Light of 589 nm lies above the direct gap, so the index there is the real part of a complex one, which we haven't tested and which can change fast with the wavelength. The mean index rises by 0.3361 from 656 to 486 nm, for an Abbe number of 5.7, which doesn't count, since the crystal absorbs at or near those wavelengths.", "Sunlight (AM1.5G) offers 49.1 mA/cm² above the band gap of 0.98 eV, of which a film 500 nm thick on a mirror, with no reflection at its front, absorbs 15.4 by direct transitions. With only the radiative loss of a perfect absorber with that gap, a film's efficiency would be 9.4%. With so indirect a gap a real film also absorbs with a phonon's help, as silicon does, and could be far more efficient."]}, "run_times": {"this_property": ["HSE06 single point with band energies (8 atoms, 4×4×4 k-mesh, bands at 2 k-points): 44 s on 16 vCPUs (AMD EPYC).", "HSE06 single point (8 atoms, 4×4×4 k-mesh): 1.9 min on 16 vCPUs (AMD EPYC).", "r²SCAN+rVV10 single point with independent-particle optics, 2 runs (8 atoms, 180 k-points): 29 s (1 k-point for the optics, 18 empty bands) and 3.6 min (45 empty bands) on 16 vCPUs (AMD EPYC).", "Together these used 1.8 vCPU-hours."]}}